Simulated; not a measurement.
{"formula": "Cd3AsI2Cl", "space_group": "Pm", "property": "orbital make-up of the electronic states", "method": {"name": "r²SCAN+rVV10, with Löwdin's projections of the states", "program": "our DFT code", "known_error": "In our tests on 61 crystals, our DFT code and VASP agreed within 0.05 eV on a centre and 1 point on a share nine times in ten, but another choice of orbitals often changes a share by 10 to 60% of itself, and typically moves a centre by 0.1 eV, or by 0.3 for an early metal's d and 0.7 for a metal's p."}, "notes": ["Our DFT code projects the states on free atoms' orbitals, made orthogonal by Löwdin's method, and our own script averages over energy, so counts and shares are approximate.", "A shell's centre is the mean energy of the middle 80% of its filled states, over all its element's atoms, and its marks are the means around their 10% and 90% points. Its count includes its share of the bonds, so a formally empty shell has one too.", "In our tests against measurement (in arXiv:1505.05245 and arXiv:2007.11150), r²SCAN put the d states of Zn and Cd 1.6 to 3.2 eV too high.", "Energies are from the valence-band top, and states are counted down to −17 eV. A shell may have gaps between its marks, so its centre is a mean and needn't be a level. Weight in a distant band can pull a mark far out, and the centre too.", "The shares of the highest filled and the lowest empty state are means over any states that are degenerate with them. Those within 0.3 eV can differ, since a flatter band nearby can outweigh that state.", "These states are calculated without spin–orbit coupling, which would split I 5p.", "The remaining notes are on the crystal's structure and ground state.", "The gap in r²SCAN+rVV10 is typically 20 to 30% too narrow, by our tests."], "caution": "Some of these results are doubtful; see the notes after them.", "structure": {"cell": {"a": 6.942, "b": 4.552, "c": 7.35, "beta": 80.82}, "sites": [["Cd", "1a", 0, 0, 0], ["Cd", "1a", 0.1968, 0, 0.4756], ["Cd", "1b", 0.4735, 0.5, 0.8327], ["As", "1a", 0.3242, 0, 0.7813], ["I", "1a", 0.8236, 0, 0.3688], ["I", "1b", 0.3641, 0.5, 0.2566], ["Cl", "1b", 0.8396, 0.5, 0.8719]], "relaxed_in": "r²SCAN+rVV10", "starting_structure": "a calculated one, made by putting other elements into a structure from the Materials Project or the Crystallography Open Database and relaxing it with the learned potential PET-OMat"}, "values": {"filled_shells": {"Cd 4d": {"electrons_per_atom": 10.0, "centre_eV": -8.22, "lower_mark_eV": -8.4, "upper_mark_eV": -7.8}, "As 4s": {"electrons_per_atom": 1.8, "centre_eV": -10.04, "lower_mark_eV": -10.8, "upper_mark_eV": -6.2}, "As 4p": {"electrons_per_atom": 4.5, "centre_eV": -1.5, "lower_mark_eV": -4.7, "upper_mark_eV": -0.5}, "I 5p": {"electrons_per_atom": 5.6, "centre_eV": -2.28, "lower_mark_eV": -4.1, "upper_mark_eV": -1.1}, "Cl 3p": {"electrons_per_atom": 5.7, "centre_eV": -3.45, "lower_mark_eV": -4.8, "upper_mark_eV": -2.0}}, "shares_within_0.3_eV_of_the_valence_band_top_percent": {"As 4p": 77, "I 5p": 11, "Cd 4d": 4, "Cl 3p": 2, "the rest": 6}, "shares_within_0.3_eV_of_the_conduction_band_bottom_percent": {"As 4s": 13, "I 5p": 8, "As 4p": 5, "Cl 3p": 1, "Cd 4d": 1, "the rest": 72}, "shares_of_the_highest_filled_state_percent": {"As 4p": 84, "I 5p": 6, "Cd 4d": 5, "Cl 3p": 2, "the rest": 4}, "shares_of_the_lowest_empty_state_percent": {"As 4s": 15, "I 5p": 6, "As 4p": 2, "Cd 4d": 1, "the rest": 76}}, "ground_state": {"method": "r²SCAN+rVV10", "program": "our DFT code", "energy_above_hull_meV_per_atom": 38, "magnetic_order": "none"}, "notes_on_the_results": {"notes": ["The rest of the states lies in shells that aren't named, such as most elements' outer s, or in no orbital, as between the atoms. At the conduction-band bottom it is so large that the named shells are a poor description. Most metals' empty p shells aren't projected on, so their neighbours' counts and shares take in part of that weight.", "The remaining notes are on the crystal's structure and ground state.", "The crystal's relaxation moved far from the starting structure."]}, "run_times": {"this_property": ["Our DFT code, r²SCAN+rVV10 single point with density of states (7 atoms, 96 k-points, 768-point k-mesh for the density of states): 51 s on 16 vCPUs (Intel Xeon)."]}}